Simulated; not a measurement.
{"formula": "K2ZnBr3Cl", "space_group": "P2_1/m", "property": "band gap under pressure", "method": {"name": "r²SCAN+rVV10, from cells of slightly less and more volume with the shape and atoms relaxed, at 0 K", "program": "dft", "known_error": "In our tests of r²SCAN on nine mostly stiff crystals without moments, the gap's dE/d ln V was on average 1.0 eV from the measured one and its dE/dP 7 meV per GPa, though a soft crystal's error per GPa can be many times that."}, "notes": ["The remaining notes are on the crystal's structure and ground state.", "The gap of a halide in r²SCAN+rVV10 is typically 25 to 35% too narrow, by our tests."], "caution": "Some of these results are doubtful; see the notes after them.", "structure": {"cell": {"a": 6.823, "b": 7.349, "c": 9.102, "beta": 109.18}, "sites": [["K", "2e", 0.194, 0.25, 0.0406], ["K", "2e", 0.3055, 0.25, 0.5786], ["Zn", "2e", 0.7866, 0.25, 0.2192], ["Br", "2e", 0.6196, 0.25, 0.9395], ["Br", "4f", -0.0155, 0.4926, 0.7193], ["Cl", "2e", 0.561, 0.25, 0.3513]], "relaxed_in": "r²SCAN+rVV10", "starting_structure": "a calculated one, made by putting other elements into a structure from the Materials Project or the Crystallography Open Database and relaxing it with the learned potential PET-OMat"}, "values": {"gap_slope_with_pressure_meV_per_GPa": -35.5, "gap_slope_with_log_volume_eV": 0.5, "least_direct_gap_slope_with_log_volume_eV": 0.44, "hydrostatic_bulk_modulus_GPa": 14.2}, "ground_state": {"method": "r²SCAN+rVV10", "program": "dft", "energy_above_hull_meV_per_atom": 5, "band_gap_eV": 4.37, "magnetic_order": "none"}, "notes_on_the_results": {"notes": ["With 2% less and more volume (steps of 0.02 in ln V), and the shape and atoms relaxed, the pressure changes by +0.30 and −0.26 GPa, which is a bulk modulus of 14.2 GPa. Each 1% of volume changes a by 0.54%, b by 0.35% and c by 0.03%, and the angles too.", "The r²SCAN+rVV10 gap changes by −10 meV when squeezed and by +10 meV when stretched, so dE/d ln V is 0.50 eV and dE/dP is −35.5 meV per GPa.", "The least direct gap changes by −9 meV when squeezed and by +8 meV when stretched, so its dE/d ln V is 0.44 eV and its dE/dP is −31.3 meV per GPa.", "Its elastic constants didn't settle whether the structure is mechanically stable, and these results are for it with its symmetry kept.", "A slope of under 1 eV in the volume is within the method's error, so even its sign is unsure."]}, "run_times": {"this_property": ["r²SCAN+rVV10 relaxation in a fixed cell, 7 runs (14 atoms, 100 k-points): from 7 s (3 steps) to 74 s (4 steps) on 16 vCPUs, summing to 2.6 min.", "r²SCAN+rVV10 single point with band energies, 3 runs (14 atoms, 24 k-points, bands at 39 k-points): 5 to 26 s each on 16 vCPUs, summing to 42 s.", "Together these used 52 vCPU-minutes."]}}